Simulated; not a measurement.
{"formula": "Na3Li5Cl8", "space_group": "R-3m", "property": "effective masses", "method": {"name": "r²SCAN without spin–orbit coupling or phonons, as the bare bands' conductivity masses, averaged over each edge's carriers at 300 K", "program": "The DFT code and BoltzTraP2 26.3.1", "known_error": "In our tests against HSE06 with spin–orbit coupling, r²SCAN's mean masses were 8% off for the electrons of 12 semiconductors and 13% off for the holes of nine, which were mostly too light."}, "notes": ["A carrier's mass is the harmonic mean over directions.", "The distance to the next band is the least at one k-point, among the states within 0.1 eV of the edge.", "The remaining notes are on the crystal's structure and ground state.", "The gap of a halide in r²SCAN is typically 25 to 35% too narrow, by our tests."], "structure": {"cell": {"a": 7.497, "c": 18.475}, "sites": [["Na", "9d", 0.5, 0, 0.5], ["Li", "3a", 0, 0, 0], ["Li", "3b", 0, 0, 0.5], ["Li", "9e", 0.5, 0, 0], ["Cl", "6c", 0, 0, 0.2569], ["Cl", "18h", 0.1622, 0.8378, 0.5878]], "relaxed_in": "r²SCAN", "starting_structure": "a calculated one from the Alexandria database"}, "values": {"electron_mass_mₑ": 0.46, "electron_masses_by_direction_mₑ": {"in the ab plane": 0.46, "along c": 0.45}, "electron_density_of_states_mass_mₑ": 0.45, "effective_density_of_conduction_states_at_300_K_per_cm3": 7.6e+18, "conduction_bottom_at": "Γ", "distance_to_the_next_conduction_band_eV": 0.93, "hole_mass_mₑ": 2.5, "hole_masses_by_direction_mₑ": {"in the ab plane": 2.4, "along c": 2.8}, "hole_density_of_states_mass_mₑ": 8.7, "effective_density_of_valence_states_at_300_K_per_cm3": 6.4e+20, "valence_top_at": "Γ", "distance_to_the_next_valence_band_eV": 0.0}, "ground_state": {"method": "r²SCAN", "program": "dft", "energy_above_hull_meV_per_atom": 18, "magnetic_order": "none"}, "notes_on_the_results": {"notes": ["Two bands meet at the valence top, to within 5 meV."]}, "run_times": {"this_property": ["r²SCAN single point with band energies (16 atoms, 3×3×3 k-mesh, bands at 32 k-points): 8 s on 4 vCPUs (Intel Xeon).", "r²SCAN single point with band energies, 5 runs (16 atoms, 3×3×3 k-mesh): from 5 s (bands at 117 k-points) to 31 s (bands at 320 k-points) on 16 vCPUs, summing to 62 s.", "BoltzTraP2, band interpolation and Boltzmann transport (16 atoms, 12 bands, 568 irreducible k-points): 17 s on 4 vCPUs (AMD EPYC).", "Together these used 18 vCPU-minutes."]}}